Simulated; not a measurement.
{"material": "amorphous Be₀.₇Ta₀.₃O₀.₈₈N₀.₃₈ on 4H-SiC", "family": "amorphous insulators on GaN and silicon carbide", "design": {"channel": "4H-SiC", "host": "Be", "guest": "Ta", "share": 0.3, "nitrogen": 0.3}, "what": "band alignment of amorphous Be₀.₇Ta₀.₃O₀.₈₈N₀.₃₈ on 4H-SiC(0001)", "method": "The line-up is the mean of 10 stacks in r²SCAN, and the insulator's edges are the median of 6 vibrating cells in dielectric-dependent PBE0. All were quenched with the learned potential PET-MAD. The channel's edges are HSE06's, with spin–orbit coupling. The code is our DFT code, but for the channel's lattice and spin–orbit shift and the permittivity, which are VASP's. The interfaces are abrupt, with no interlayer. A stack has a gap if r²SCAN gives it over 0.3 eV at its one k-point. The others are averaged in, and the barriers are unsound if they are the majority. The optical permittivity is from r²SCAN in VASP.", "check_against_measurements": {"summary": "Barriers for holes were compared with 18 photoemission values from three groups, mostly of simple oxides on GaN. A change of insulator within one group's values was 0.63 eV off, against 1.03 eV for predicting no change, but among the metal oxides alone it was hardly better than predicting no change. Barriers for electrons failed the same check (1.6 eV off, no better than no change), and oxynitrides, the interface's own dipole and the other properties are unchecked.", "properties": {"barrier for holes": {"bar": "missed, with an error in a change of 0.63 eV, where 0.5 was allowed and predicting no change gives 1.03", "least_change_taken_as_resolved": "0.65 eV"}}, "failed": {"barrier for electrons": "an error in a change of 1.63 eV, against a bar of 0.50 and 1.60 for predicting no change"}}, "known_limit": "Against 12 measured cases on GaN and SiC, ten of this method's conduction edges were within about 0.8 eV, as often high as low. MgO's was about 3 eV too low, and that of an oxide of Al and Ti 1.5 eV too high. So a change in the barrier for electrons between insulators was no better than predicting none.", "caveats": ["By our own rule, a cell is partly crystallised if its cations' strongest Bragg peak is over half a perfect crystal's. Glassy ones have 0.15 to 0.4 of it, and some lie between.", "The hybrid's gaps of these glasses can miss those of real films by about 2 eV either way. Silica's is 9.9 eV against a measured 8.9 (Afanas'ev and Stesmans, 2000), and MgO's barriers on GaN are 2.3 eV for holes and 0.1 for electrons, against a measured 1.2 and 2.8 (Supardan and colleagues, 2019)."], "percent_of_stacks_with_a_gap": 100.0, "channel_gap_ev": 3.137, "values": {"electron_barrier_ev": 0.131, "hole_barrier_ev": 1.438, "insulator_gap_ev": 4.705, "density_g_cm3": 5.337, "optical_permittivity": 4.026}, "standard_errors_of_sampling": {"electron_barrier_ev": 0.122, "hole_barrier_ev": 0.101, "insulator_gap_ev": 0.125, "density_g_cm3": 0.076, "optical_permittivity": 0.073}, "partly_crystallised_but_counted_with_the_rest": {"stacks": "0 of 10", "cells_of_the_glass": "0 of 6"}, "definitions": "The barrier for holes is the channel's valence edge less the insulator's, and that for electrons is the insulator's conduction edge less the channel's. By our own rule, the glass's valence edge passes over one filled level for every 20 anions, which in oxides usually puts it 0.2 to 0.7 eV under the highest, and with nitrogen can put it further. Its conduction edge passes over up to as many empty levels that are spread over fewer than ten atoms.", "run_times": ["r²SCAN and HSE06 on the channel's crystal in our DFT code (8 atoms): 8 s on 16 vCPUs (Intel Xeon).", "melt, quench and vibrations of the glass with PET-MAD, 6 runs (129 atoms): 2,980 to 4,821 s each on 4 vCPUs (AMD EPYC).", "r²SCAN relaxation of the glass in our DFT code, 6 runs (129 atoms): 177 to 605 s each on 16 vCPUs (AMD EPYC, Intel Xeon).", "levels of the glass in our DFT code, once with HSE06 and twice with dielectric-dependent PBE0, 6 runs (129 atoms): 220 to 922 s each on 16 vCPUs (AMD EPYC, Intel Xeon).", "melt and quench of the insulator on the channel with PET-MAD, 10 runs (300 atoms): 934 to 1,247 s each on 16 vCPUs (AMD EPYC, Intel Xeon).", "r²SCAN relaxation of the stack in our DFT code, 10 runs (396 atoms): 188 to 365 s each on 16 vCPUs (AMD EPYC, Intel Xeon)."]}